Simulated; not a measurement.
{"formula": "Ca2MoO4", "space_group": "Pbca", "property": "electronic permittivity and Born charges", "method": {"name": "HSE06 perturbation theory, with the ions held, on the structure from r²SCAN+U (U = 2.7 eV on Mo), in its magnetic order", "program": "dft", "known_error": "In our tests of HSE06 on 15 magnetic insulators, beside four in which it gave no value or didn't finish, the electronic permittivity was typically 6% from the measured one, and no crystal's mean error was much over 10%, except in two compounds of Eu, whose values were 20 and 51% too high, but no tested crystal had a moment on a 4d or 5d metal."}, "notes": ["The indices and the reflectance, at normal incidence, hold well below the gap and above the vibrations, and the polarisability is by Clausius and Mossotti's relation. A single permittivity is a mean over directions, and the single index and the reflectance follow from the mean electronic permittivity. The principal indices are listed lowest first, and the birefringence is their spread.", "Tensors have x along a and y in the plane of a and b, and a Born tensor is that of the atom at its site's listed position, with a row for each direction of the field. An element's sites are numbered in the structure's order.", "The structure's stability wasn't tested in HSE06.", "The remaining notes are on the crystal's structure and ground state.", "The gap in r²SCAN+U may be too narrow, but a U on Mo or W can also open a gap in a crystal that is really a metal.", "r²SCAN+U can choose the wrong magnetic order, or give one to a crystal that really has none."], "structure": {"cell": {"a": 5.575, "b": 5.692, "c": 11.647}, "sites": [["Ca", "8c", 0.0089, 0.0553, 0.35], ["Mo", "4a", 0, 0, 0], ["O", "8c", 0.0875, 0.0356, 0.8334], ["O", "8c", 0.1971, 0.2103, 0.5333]], "relaxed_in": "r²SCAN+U (U = 2.7 eV on Mo)", "starting_structure": "a calculated one from the Alexandria database"}, "values": {"electronic_permittivity": 4.5, "refractive_index": 2.12, "principal_refractive_indices": [2.04, 2.14, 2.18], "birefringence": 0.139, "reflectance_below_the_gap": 0.129, "electronic_polarisability_Å3_per_formula_unit": 11.9, "electronic_permittivity_tensor": [[4.58, 0, 0], [0, 4.75, 0], [0, 0, 4.16]], "born_charges_e": [{"site": "Ca", "mean": 2.46, "tensor": [[2.38, -0.05, -0.06], [0.16, 2.37, 0.04], [0.23, 0.19, 2.62]]}, {"site": "Mo", "mean": 5.07, "tensor": [[4.83, 1.36, 0.1], [0.59, 5.58, 0.31], [-0.49, -0.1, 4.79]]}, {"site": "O1", "mean": -2.43, "tensor": [[-1.87, -0.14, 0.37], [-0.06, -1.79, 0.01], [0.24, 0.08, -3.62]]}, {"site": "O2", "mean": -2.56, "tensor": [[-2.92, 1.57, -0.13], [1.44, -3.37, 0.31], [-0.03, 0.14, -1.4]]}]}, "ground_state": {"method": "r²SCAN+U", "program": "dft", "energy_above_hull_meV_per_atom": 22, "magnetic_order": "antiferromagnetic"}, "run_times": {"this_property": ["HSE06 single point (28 atoms, 18 k-points, spin-polarised): 5.3 min on 16 vCPUs (Intel Xeon).", "HSE06 DFPT permittivity and Born charges with their ground state (28 atoms, 18 k-points, further k-points of its own for the field's response, spin-polarised): 10 min on 32 vCPUs (Intel Xeon).", "Together these used 6.8 vCPU-hours."]}}